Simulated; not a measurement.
{"formula": "AgTe2Cl", "space_group": "P2_1/c", "property": "orbital make-up of the electronic states", "method": {"name": "r²SCAN+rVV10, with Löwdin's projections of the states", "program": "our DFT code", "known_error": "In our tests on 61 crystals, our DFT code and VASP agreed within 0.05 eV on a centre and 1 point on a share nine times in ten, but another choice of orbitals often changes a share by 10 to 60% of itself, and typically moves a centre by 0.1 eV, or by 0.3 for an early metal's d and 0.7 for a metal's p."}, "notes": ["Our DFT code projects the states on free atoms' orbitals, made orthogonal by Löwdin's method, and our own script averages over energy, so counts and shares are approximate.", "A shell's centre is the mean energy of the middle 80% of its filled states, over all its element's atoms, and its marks are the means around their 10% and 90% points. Its count includes its share of the bonds, so a formally empty shell has one too.", "Energies are from the valence-band top, and states are counted down to −12 eV, or −17 for Te 5s, Te 5p and Cl 3p. A shell may have gaps between its marks, so its centre is a mean and needn't be a level. Weight in a distant band can pull a mark far out, and the centre too.", "The shares of the highest filled and the lowest empty state are means over any states that are degenerate with them. Those within 0.3 eV can differ, since a flatter band nearby can outweigh that state.", "The rest of the states lies in shells that aren't named, such as most elements' outer s, or in no orbital, as between the atoms. Most metals' empty p shells aren't projected on, so their neighbours' counts and shares take in part of that weight.", "These states are calculated without spin–orbit coupling, which would split Te 5p.", "The remaining notes are on the crystal's structure and ground state.", "r²SCAN+rVV10 puts Cu's and Ag's filled d levels too high, so such a compound's gap is typically 0.6 to 1.1 eV too narrow, and can close."], "caution": "The crystal's structure or ground state is in some doubt; see the notes after the results.", "values": {"filled_shells": {"Ag 4d": {"electrons_per_atom": 9.9, "centre_eV": -3.14, "lower_mark_eV": -4.3, "upper_mark_eV": -1.4}, "Te 5s": {"electrons_per_atom": 1.9, "centre_eV": -11.13, "lower_mark_eV": -13.2, "upper_mark_eV": -6.4}, "Te 5p": {"electrons_per_atom": 4.0, "centre_eV": -2.84, "lower_mark_eV": null, "upper_mark_eV": -0.5}, "Cl 3p": {"electrons_per_atom": 5.6, "centre_eV": -2.79, "lower_mark_eV": -4.5, "upper_mark_eV": -1.1}}, "shares_within_0.3_eV_of_the_valence_band_top_percent": {"Te 5p": 68, "Ag 4d": 15, "Cl 3p": 12, "Te 5s": 1, "the rest": 4}, "shares_within_0.3_eV_of_the_conduction_band_bottom_percent": {"Te 5p": 81, "Te 5s": 6, "Cl 3p": 4, "Ag 4d": 1, "the rest": 7}, "shares_of_the_highest_filled_state_percent": {"Te 5p": 64, "Ag 4d": 16, "Cl 3p": 16, "Te 5s": 1, "the rest": 4}, "shares_of_the_lowest_empty_state_percent": {"Te 5p": 80, "Te 5s": 7, "Cl 3p": 3, "Ag 4d": 2, "the rest": 9}}, "structure": {"cell": {"a": 8.649, "b": 4.799, "c": 12.859, "beta": 118.85}, "sites": [["Ag", "4e", 0.18, 0.1182, 0.2455], ["Te", "4e", 0.2736, -0.0189, 0.6309], ["Te", "4e", 0.442, 0.7186, 0.3604], ["Cl", "4e", 0.1047, 0.1484, 0.8963]], "relaxed_in": "r²SCAN+rVV10", "starting_structure": "a calculated one from the Open Quantum Materials Database"}, "ground_state": {"method": "r²SCAN+rVV10", "program": "our DFT code", "energy_above_hull_meV_per_atom": 0, "magnetic_order": "none"}, "notes_on_the_results": {"notes": ["Part of Te 5p lies far down, among the s bands, which pull its lower mark down to −6.1 eV, so that isn't given as a value.", "The remaining notes are on the crystal's structure and ground state.", "Learned potentials relaxed some other structures of this formula and put them higher, and DFT didn't calculate them, so one may still be lower."]}, "run_times": {"this_property": ["Our DFT code, r²SCAN+rVV10 single point with density of states (16 atoms, 54 k-points, 420-point k-mesh for the density of states): 77 s on 16 vCPUs (Intel Xeon)."]}}